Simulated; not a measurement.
{"formula": "InGa3N4", "space_group": "Cm", "property": "surface energy and band edges", "of": {"face": "(0 0 1)", "terminations": ["N, with Ga at 1.06 Å beneath it as cut", "N, with Ga at 0.54 Å and In at 1.00 Å beneath it as cut"]}, "method": {"name": "r²SCAN on a slab", "program": "dft"}, "notes": ["The cut breaks 10.2 Ga–N (1.96 to 1.97 Å) and 5.1 In–N (2.12 Å) bonds per nm², for the two new faces together.", "The slab's two sides differ, so its energy and stress are their means, and any pair of numbers is in the order of the terminations.", "The slab is bare and stoichiometric. A learned potential (PET-OMat) chose its cut.", "The remaining notes are on the crystal's structure and ground state.", "The gap in r²SCAN is typically 20 to 30% too narrow, by our tests."], "caution": "Some of these results are doubtful; see the notes after them.", "structure": {"cell": {"a": 12.063, "b": 3.266, "c": 5.681, "beta": 117.8}, "sites": [["In", "2a", 0, 0, 0], ["Ga", "2a", 0.2459, 0, 0.5812], ["Ga", "2a", 0.4981, 0, 0.5038], ["Ga", "2a", 0.7542, 0, 0.0913], ["N", "2a", 0.1994, 0, 0.1997], ["N", "2a", 0.4265, 0, 0.7427], ["N", "2a", 0.6864, 0, 0.6925], ["N", "2a", 0.9374, 0, 0.2919]], "relaxed_in": "r²SCAN", "starting_structure": "an ordered model of a disordered alloy, made by putting other elements into a structure from the Materials Project or the Crystallography Open Database and relaxing it with the learned potential PET-OMat", "slab": {"atoms": 32, "thickness_A": 20.1, "surface_cell": {"a": 3.27, "b": 6.25, "gamma": 74.8}}}, "values": {"mean_surface_energy_J_per_m2": null, "ionisation_energy_eV": null, "electron_affinity_eV": null}, "ground_state": {"method": "r²SCAN", "program": "dft", "energy_above_hull_meV_per_atom": 55, "magnetic_order": "none"}, "notes_on_the_results": {"notes": ["As cut, the slab has an electric field inside, from a polar cut or from charge that passes between its sides, and it wasn't relaxed. Another termination of this face needn't have one. Such a field tilts a slab's levels, and makes its energy depend on its thickness. So its figures are unreliable, and none is given as a value."], "on_the_method": {"known_error": "None applies, since it gives no value."}}, "run_times": {"this_property": ["The learned potential PET-OMat, first guess at the structure, which DFT may not use (8 atoms): 11 s on 4 vCPUs (AMD EPYC).", "The learned potential PET-OMat, screening and relaxations of candidate slabs, 4 runs (at most 128 atoms): from 47 s (1 face) to 4.1 min (14 faces) on 16 vCPUs, summing to 6.7 min.", "r²SCAN relaxation in a fixed cell, 7 runs (cell with vacuum): from 17 s (32 atoms, 9 k-points, 5 steps) to 74 s (32 atoms, 72 k-points, 5 steps) on 16 vCPUs (AMD EPYC), summing to 4.2 min.", "r²SCAN single point, 20 runs: from 15 s (24 atoms, 28 k-points, cell with vacuum) to 2.2 min (64 atoms, 90 k-points, cell with vacuum) on 16 vCPUs (AMD EPYC), summing to 16 min.", "r²SCAN single point, 6 runs: from 9 s (8 atoms, 120 k-points) to 19 s (16 atoms, 80 k-points) on 4 vCPUs (AMD EPYC), summing to 72 s.", "r²SCAN single point with band energies, 2 runs (cell with vacuum): 41 s (48 atoms, 16 k-points, bands at 20 k-points) and 2.2 min (88 atoms, 8 k-points, bands at 22 k-points) on 16 vCPUs (AMD EPYC).", "r²SCAN single point with band energies, 2 runs (8 atoms, bands at 1 k-point): 6 s (80 k-points) and 9 s (225 k-points) on 4 vCPUs (AMD EPYC).", "HSE06 single point with band energies (8 atoms, 225 k-points, bands at 1 k-point): 13 s on 16 vCPUs (AMD EPYC).", "HSE06 single point, 3 runs (cell with vacuum): from 3.9 min (32 atoms, 4 k-points) to 13 min (56 atoms, 6 k-points) on 16 vCPUs (AMD EPYC), summing to 26 min.", "Together these used 15 vCPU-hours.", "These runs were for 6 cuts of its faces together."]}}